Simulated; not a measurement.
{"formula": "TiTa2Pt", "space_group": "P4_2/mmc", "property": "electric field gradients and quadrupole couplings", "method": {"name": "r²SCAN", "program": "dft", "known_error": "These runs use's own PAW data, which differ from the ground state's."}, "notes": ["The gradients are for atoms at rest. Vzz is the tensor's principal value of largest size. A coupling is the size of eQVzz/h, for the isotope's tabulated quadrupole moment Q (Stone, IAEA, INDC(NDS)-0833, 2021).", "Spin–orbit coupling is left out, which can move the gradients at and beside Ta and Pt. In our tests it moved some heavy elements' by next to nothing, and Bi's in Bi₂Se₃ by over half.", "We haven't compared a gradient at Pt with measurement, so the known error doesn't cover it."], "caution": "Some of these results are doubtful; see the notes after them.", "values": {"sites": {"Ti": {"Vzz_1e21_V_per_m2": 1.93, "asymmetry": 0.0, "isotope": "49Ti", "quadrupole_coupling_size_MHz": 11.5, "highest_NQR_line_MHz": 2.47}, "Ta": {"Vzz_1e21_V_per_m2": 15.1, "asymmetry": 0.41, "isotope": "181Ta", "quadrupole_coupling_size_MHz": 1160, "highest_NQR_line_MHz": 244}, "Pt": {"Vzz_1e21_V_per_m2": 5.09, "asymmetry": 0.45, "Vzz_axis": "at right angles to c"}}}, "structure": {"cell": {"a": 5.145, "c": 5.07}, "sites": [["Ti", "2e", 0, 0, 0.25], ["Ta", "4k", 0.2504, 0.5, 0.5], ["Pt", "2c", 0, 0.5, 0]], "relaxed_in": "r²SCAN", "starting_structure": "a calculated one from the Open Quantum Materials Database"}, "ground_state": {"method": "r²SCAN", "program": "dft", "energy_above_hull_meV_per_atom": 8, "magnetic_order": "none"}, "notes_on_the_results": {"notes": ["By Löwdin's projections in the DFT code, Pt's d orbitals hold 8.74 electrons, and dxy + dx²−y² − (dxz + dyz)/2 − dz² is −0.05, with z along the axis of Vzz. These counts move charge from anions to cations, so they compare only between sites with like neighbours, and to about 0.03 electron. A positive imbalance makes Vzz more positive, but uneven p orbitals, which aren't counted, often outweigh it.", "The gradient at Pt is what is left of large parts that cancel.", "At Ti and Ta, a coarser mesh of k-points may change the gradient by up to a quarter, or by 0.04 × 10²¹ V/m² where it is small.", "The remaining notes are on the crystal's structure and ground state.", "The crystal lies 8 meV per atom above another structure of this formula, one from OQMD in space group Ama2."]}, "run_times": {"this_property": ["r²SCAN single point with electric field gradients (8 atoms, 2,816 k-points): 40 s on 4 vCPUs (Intel Xeon).", "r²SCAN single point with electric field gradients on a coarser k-mesh as a check (8 atoms, 1,372 k-points): 60 s on 4 vCPUs (Intel Xeon).", "r²SCAN single point (8 atoms, 640 k-points): 22 s on 4 vCPUs (Intel Xeon).", "Together these used 8.1 vCPU-minutes."]}}